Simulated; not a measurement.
{"material": "amorphous Be₀.₅Hf₀.₅O₀.₉₁N₀.₃₉ on GaN", "family": "amorphous insulators on GaN and silicon carbide", "design": {"channel": "GaN", "host": "Be", "guest": "Hf", "share": 0.5, "nitrogen": 0.3}, "what": "one periodic stack of amorphous Be₀.₅Hf₀.₅O₀.₉₁N₀.₃₉ and GaN(0001), with two interfaces", "formula": "Be28Ga120Hf28H18N144O57", "method": "Quenched from the melt with the learned potential PET-MAD, and partly relaxed in r²SCAN with the channel's inner planes held. The barriers use this stack's line-up, HSE06 edges for the channel, and dielectric-dependent PBE0 edges for the vibrating glass. The channel is two mirrored halves, whose backs are capped with hydrogen and face each other across a gap.", "check_against_measurements": {"summary": "Barriers for holes were compared with 18 photoemission values from three groups, mostly of simple oxides on GaN. A change of insulator within one group's values was 0.63 eV off, against 1.03 eV for predicting no change, but among the metal oxides alone it was hardly better than predicting no change. Barriers for electrons failed the same check (1.6 eV off, no better than no change), and oxynitrides, the interface's own dipole and the other properties are unchecked.", "properties": {"barrier for holes": {"bar": "missed, with an error in a change of 0.63 eV, where 0.5 was allowed and predicting no change gives 1.03", "least_change_taken_as_resolved": "0.65 eV"}}, "failed": {"barrier for electrons": "an error in a change of 1.63 eV, against a bar of 0.50 and 1.60 for predicting no change"}}, "known_limit": "Against 12 measured cases on GaN and SiC, ten of this method's conduction edges were within about 0.8 eV, as often high as low. MgO's was about 3 eV too low, and that of an oxide of Al and Ti 1.5 eV too high. So a change in the barrier for electrons between insulators was no better than predicting none.", "caveats": ["By our own rule, a cell is partly crystallised if its cations' strongest Bragg peak is over half a perfect crystal's. Glassy ones have 0.15 to 0.4 of it, and some lie between.", "The hybrid's gaps of these glasses can miss those of real films by about 2 eV either way. Silica's is 9.9 eV against a measured 8.9 (Afanas'ev and Stesmans, 2000), and MgO's barriers on GaN are 2.3 eV for holes and 0.1 for electrons, against a measured 1.2 and 2.8 (Supardan and colleagues, 2019)."], "against_photoemission": "This very pair wasn't compared. In the check's HfO₂ on GaN, the barrier for holes is 0.31 eV above the median of 2 series of measurements (whose values span 1.3 eV). Nitrogen moves the valence edge, and this design may miss by another amount.", "quench_ps": 13.8, "partly_crystallised": false, "strongest_bragg_peak_of_the_cations": 0.179, "barriers_ev": {"electrons": 1.48, "holes": 0.147}, "r2scan_gap_at_one_k_point_ev": 1.915, "largest_force_left_ev_angstrom": 0.089, "structure_from_learned_potential": {"lattice_angstrom": [[9.567, 5.524, 0.0], [-9.567, 5.524, 0.0], [0.0, 0.0, 44.953]], "sites_fractional": [["Ga", 0.9997, 0.4969, 0.6211], ["Ga", 0.1681, 0.8305, 0.6286], ["Ga", 0.9956, 0.9904, 0.623], ["Ga", 0.1685, 0.3333, 0.6255], ["Ga", 0.3355, 0.6648, 0.6219], ["Ga", 0.3379, 0.1742, 0.6286], ["Ga", 0.505, 0.5038, 0.6247], ["Ga", 0.6654, 0.8326, 0.6221], ["Ga", 0.5017, 0.9998, 0.6221], ["Ga", 0.667, 0.3294, 0.6215], ["Ga", 0.8339, 0.6624, 0.6241], ["Ga", 0.8395, 0.1704, 0.6266], ["N", 0.1679, 0.6669, 0.6103], ["N", 0.332, 0.0022, 0.6129], ["N", 0.1656, 0.1625, 0.6119], ["N", 0.3341, 0.4971, 0.6095], ["N", 0.4995, 0.8335, 0.6083], ["N", 0.5006, 0.3333, 0.6102], ["N", 0.6707, 0.6689, 0.609], ["N", 0.8343, 0.0014, 0.6106], ["N", 0.6709, 0.164, 0.609], ["N", 0.8329, 0.4972, 0.6086], ["N", 0.0039, 0.8289, 0.6104], ["N", 0.004, 0.3322, 0.6094], ["Ga", 0.1671, 0.6677, 0.5665], ["Ga", 0.332, 0.0005, 0.5678], ["Ga", 0.1673, 0.1665, 0.5674], ["Ga", 0.3333, 0.499, 0.5664], ["Ga", 0.5, 0.8335, 0.5654], ["Ga", 0.4991, 0.3329, 0.5667], ["Ga", 0.667, 0.6665, 0.5661], ["Ga", 0.8336, 0.001, 0.5666], ["Ga", 0.668, 0.1662, 0.566], ["Ga", 0.833, 0.4999, 0.5656], ["Ga", 0.001, 0.8323, 0.5668], ["Ga", 0.0006, 0.3324, 0.5663], ["N", 0.0, 0.5, 0.5521], ["N", 0.1667, 0.8333, 0.5521], ["N", 0.0, 0.0, 0.5521], ["N", 0.1667, 0.3333, 0.5521], ["N", 0.3333, 0.6667, 0.5521], ["N", 0.3333, 0.1667, 0.5521], ["N", 0.5, 0.5, 0.5521], ["N", 0.6667, 0.8333, 0.5521], ["N", 0.5, 0.0, 0.5521], ["N", 0.6667, 0.3333, 0.5521], ["N", 0.8333, 0.6667, 0.5521], ["N", 0.8333, 0.1667, 0.5521], ["Ga", 0.0, 0.5, 0.5086], ["Ga", 0.1667, 0.8333, 0.5086], ["Ga", 0.0, 0.0, 0.5086], ["Ga", 0.1667, 0.3333, 0.5086], ["Ga", 0.3333, 0.6667, 0.5086], ["Ga", 0.3333, 0.1667, 0.5086], ["Ga", 0.5, 0.5, 0.5086], ["Ga", 0.6667, 0.8333, 0.5086], ["Ga", 0.5, 0.0, 0.5086], ["Ga", 0.6667, 0.3333, 0.5086], ["Ga", 0.8333, 0.6667, 0.5086], ["Ga", 0.8333, 0.1667, 0.5086], ["N", 0.1667, 0.6667, 0.4944], ["N", 0.3333, 1.0, 0.4944], ["N", 0.1667, 0.1667, 0.4944], ["N", 0.3333, 0.5, 0.4944], ["N", 0.5, 0.8333, 0.4944], ["N", 0.5, 0.3333, 0.4944], ["N", 0.6667, 0.6667, 0.4944], ["N", 0.8333, 1.0, 0.4944], ["N", 0.6667, 0.1667, 0.4944], ["N", 0.8333, 0.5, 0.4944], ["N", 0.0, 0.8333, 0.4944], ["N", 1.0, 0.3333, 0.4944], ["Ga", 0.1667, 0.6667, 0.4508], ["Ga", 0.3333, 1.0, 0.4508], ["Ga", 0.1667, 0.1667, 0.4508], ["Ga", 0.3333, 0.5, 0.4508], ["Ga", 0.5, 0.8333, 0.4508], ["Ga", 0.5, 0.3333, 0.4508], ["Ga", 0.6667, 0.6667, 0.4508], ["Ga", 0.8333, 1.0, 0.4508], ["Ga", 0.6667, 0.1667, 0.4508], ["Ga", 0.8333, 0.5, 0.4508], ["Ga", 0.0, 0.8333, 0.4508], ["Ga", 1.0, 0.3333, 0.4508], ["N", 0.0, 0.5, 0.4366], ["N", 0.1667, 0.8333, 0.4366], ["N", 0.0, 0.0, 0.4366], ["N", 0.1667, 0.3333, 0.4366], ["N", 0.3333, 0.6667, 0.4366], ["N", 0.3333, 0.1667, 0.4366], ["N", 0.5, 0.5, 0.4366], ["N", 0.6667, 0.8333, 0.4366], ["N", 0.5, 0.0, 0.4366], ["N", 0.6667, 0.3333, 0.4366], ["N", 0.8333, 0.6667, 0.4366], ["N", 0.8333, 0.1667, 0.4366], ["Ga", 0.0, 0.5, 0.393], ["Ga", 0.1667, 0.8333, 0.393], ["Ga", 0.0, 0.0, 0.393], ["Ga", 0.1667, 0.3333, 0.393], ["Ga", 0.3333, 0.6667, 0.393], ["Ga", 0.3333, 0.1667, 0.393], ["Ga", 0.5, 0.5, 0.393], ["Ga", 0.6667, 0.8333, 0.393], ["Ga", 0.5, 0.0, 0.393], ["Ga", 0.6667, 0.3333, 0.393], ["Ga", 0.8333, 0.6667, 0.393], ["Ga", 0.8333, 0.1667, 0.393], ["N", 0.1667, 0.6667, 0.3788], ["N", 0.3333, 1.0, 0.3788], ["N", 0.1667, 0.1667, 0.3788], ["N", 0.3333, 0.5, 0.3788], ["N", 0.5, 0.8333, 0.3788], ["N", 0.5, 0.3333, 0.3788], ["N", 0.6667, 0.6667, 0.3788], ["N", 0.8333, 1.0, 0.3788], ["N", 0.6667, 0.1667, 0.3788], ["N", 0.8333, 0.5, 0.3788], ["N", 0.0, 0.8333, 0.3788], ["N", 1.0, 0.3333, 0.3788], ["H", 0.3333, 1.0, 0.3561], ["H", 0.1667, 0.1667, 0.3561], ["H", 0.3333, 0.5, 0.3561], ["H", 0.5, 0.8333, 0.3561], ["H", 0.6667, 0.6667, 0.3561], ["H", 0.6667, 0.1667, 0.3561], ["H", 0.8333, 0.5, 0.3561], ["H", 0.0, 0.8333, 0.3561], ["H", 1.0, 0.3333, 0.3561], ["Ga", 0.9984, 0.499, 0.9979], ["Ga", 0.1608, 0.8323, 0.0015], ["Ga", 0.9915, 0.9973, 0.9996], ["Ga", 0.165, 0.3317, 0.9998], ["Ga", 0.3292, 0.6606, 0.0005], ["Ga", 0.3293, 0.1684, 0.9971], ["Ga", 0.4964, 0.4953, 0.0011], ["Ga", 0.6604, 0.8265, 0.0037], ["Ga", 0.4955, 0.9988, 0.0011], ["Ga", 0.661, 0.3354, 0.0001], ["Ga", 0.8339, 0.6646, 0.9991], ["Ga", 0.8309, 0.1679, 0.0083], ["N", 0.1634, 0.6652, 0.0143], ["N", 0.3283, 0.0023, 0.0138], ["N", 0.1599, 0.162, 0.0131], ["N", 0.3298, 0.4961, 0.0151], ["N", 0.4951, 0.8305, 0.0152], ["N", 0.4921, 0.328, 0.015], ["N", 0.6663, 0.6611, 0.0149], ["N", 0.8276, 0.9982, 0.0152], ["N", 0.663, 0.1677, 0.014], ["N", 0.8338, 0.4982, 0.0139], ["N", 0.9945, 0.8339, 0.014], ["N", 0.9991, 0.3334, 0.0148], ["Ga", 0.1662, 0.6662, 0.0576], ["Ga", 0.3321, 0.0012, 0.0575], ["Ga", 0.1667, 0.1662, 0.0571], ["Ga", 0.3332, 0.4997, 0.0581], ["Ga", 0.4986, 0.8326, 0.0583], ["Ga", 0.4982, 0.3321, 0.0579], ["Ga", 0.667, 0.6646, 0.0581], ["Ga", 0.8335, 0.9986, 0.0592], ["Ga", 0.6644, 0.1672, 0.0587], ["Ga", 0.8342, 0.5001, 0.0573], ["Ga", 0.999, 0.833, 0.0578], ["Ga", 0.0024, 0.336, 0.0586], ["N", 0.0, 0.5, 0.072], ["N", 0.1667, 0.8333, 0.072], ["N", 0.0, 0.0, 0.072], ["N", 0.1667, 0.3333, 0.072], ["N", 0.3333, 0.6667, 0.072], ["N", 0.3333, 0.1667, 0.072], ["N", 0.5, 0.5, 0.072], ["N", 0.6667, 0.8333, 0.072], ["N", 0.5, 0.0, 0.072], ["N", 0.6667, 0.3333, 0.072], ["N", 0.8333, 0.6667, 0.072], ["N", 0.8333, 0.1667, 0.072], ["Ga", 0.0, 0.5, 0.1155], ["Ga", 0.1667, 0.8333, 0.1155], ["Ga", 0.0, 0.0, 0.1155], ["Ga", 0.1667, 0.3333, 0.1155], ["Ga", 0.3333, 0.6667, 0.1155], ["Ga", 0.3333, 0.1667, 0.1155], ["Ga", 0.5, 0.5, 0.1155], ["Ga", 0.6667, 0.8333, 0.1155], ["Ga", 0.5, 0.0, 0.1155], ["Ga", 0.6667, 0.3333, 0.1155], ["Ga", 0.8333, 0.6667, 0.1155], ["Ga", 0.8333, 0.1667, 0.1155], ["N", 0.1667, 0.6667, 0.1298], ["N", 0.3333, 1.0, 0.1298], ["N", 0.1667, 0.1667, 0.1298], ["N", 0.3333, 0.5, 0.1298], ["N", 0.5, 0.8333, 0.1298], ["N", 0.5, 0.3333, 0.1298], ["N", 0.6667, 0.6667, 0.1298], ["N", 0.8333, 1.0, 0.1298], ["N", 0.6667, 0.1667, 0.1298], ["N", 0.8333, 0.5, 0.1298], ["N", 0.0, 0.8333, 0.1298], ["N", 1.0, 0.3333, 0.1298], ["Ga", 0.1667, 0.6667, 0.1733], ["Ga", 0.3333, 1.0, 0.1733], ["Ga", 0.1667, 0.1667, 0.1733], ["Ga", 0.3333, 0.5, 0.1733], ["Ga", 0.5, 0.8333, 0.1733], ["Ga", 0.5, 0.3333, 0.1733], ["Ga", 0.6667, 0.6667, 0.1733], ["Ga", 0.8333, 1.0, 0.1733], ["Ga", 0.6667, 0.1667, 0.1733], ["Ga", 0.8333, 0.5, 0.1733], ["Ga", 0.0, 0.8333, 0.1733], ["Ga", 1.0, 0.3333, 0.1733], ["N", 0.0, 0.5, 0.1876], ["N", 0.1667, 0.8333, 0.1876], ["N", 0.0, 0.0, 0.1876], ["N", 0.1667, 0.3333, 0.1876], ["N", 0.3333, 0.6667, 0.1876], ["N", 0.3333, 0.1667, 0.1876], ["N", 0.5, 0.5, 0.1876], ["N", 0.6667, 0.8333, 0.1876], ["N", 0.5, 0.0, 0.1876], ["N", 0.6667, 0.3333, 0.1876], ["N", 0.8333, 0.6667, 0.1876], ["N", 0.8333, 0.1667, 0.1876], ["Ga", 0.0, 0.5, 0.2311], ["Ga", 0.1667, 0.8333, 0.2311], ["Ga", 0.0, 0.0, 0.2311], ["Ga", 0.1667, 0.3333, 0.2311], ["Ga", 0.3333, 0.6667, 0.2311], ["Ga", 0.3333, 0.1667, 0.2311], ["Ga", 0.5, 0.5, 0.2311], ["Ga", 0.6667, 0.8333, 0.2311], ["Ga", 0.5, 0.0, 0.2311], ["Ga", 0.6667, 0.3333, 0.2311], ["Ga", 0.8333, 0.6667, 0.2311], ["Ga", 0.8333, 0.1667, 0.2311], ["N", 0.1667, 0.6667, 0.2453], ["N", 0.3333, 1.0, 0.2453], ["N", 0.1667, 0.1667, 0.2453], ["N", 0.3333, 0.5, 0.2453], ["N", 0.5, 0.8333, 0.2453], ["N", 0.5, 0.3333, 0.2453], ["N", 0.6667, 0.6667, 0.2453], ["N", 0.8333, 1.0, 0.2453], ["N", 0.6667, 0.1667, 0.2453], ["N", 0.8333, 0.5, 0.2453], ["N", 0.0, 0.8333, 0.2453], ["N", 1.0, 0.3333, 0.2453], ["H", 0.3333, 1.0, 0.268], ["H", 0.1667, 0.1667, 0.268], ["H", 0.3333, 0.5, 0.268], ["H", 0.5, 0.8333, 0.268], ["H", 0.6667, 0.6667, 0.268], ["H", 0.6667, 0.1667, 0.268], ["H", 0.8333, 0.5, 0.268], ["H", 0.0, 0.8333, 0.268], ["H", 1.0, 0.3333, 0.268], ["Be", 0.8009, 0.8538, 0.889], ["Hf", 0.1279, 0.1257, 0.6865], ["O", 0.6496, 0.1398, 0.7591], ["O", 0.975, 0.6678, 0.7348], ["O", 0.6711, 0.4792, 0.7112], ["Hf", 0.1258, 0.1661, 0.932], ["Be", 0.6405, 0.9489, 0.9023], ["Be", 0.165, 0.4824, 0.9471], ["O", 0.6799, 0.8961, 0.7721], ["Be", 0.079, 0.6916, 0.8543], ["Be", 0.8145, 0.3289, 0.6749], ["N", 0.6754, 0.544, 0.8598], ["Hf", 0.3499, 0.7729, 0.8739], ["Be", 0.5699, 0.1612, 0.6771], ["N", 0.2453, 0.7298, 0.7752], ["O", 0.7344, 0.5671, 0.8054], ["N", 0.6987, 0.3104, 0.8421], ["O", 0.9746, 0.9547, 0.666], ["O", 0.6692, 0.3073, 0.6629], ["Hf", 0.5077, 0.6704, 0.9371], ["N", 0.1504, 0.5868, 0.7106], ["O", 0.7885, 0.7807, 0.7094], ["Hf", 0.8619, 0.7215, 0.8412], ["Be", 0.5628, 0.0474, 0.728], ["Be", 0.6623, 0.5263, 0.6771], ["O", 0.9826, 0.902, 0.7585], ["O", 0.6859, 0.647, 0.7547], ["N", 0.2096, 0.1051, 0.7254], ["Be", 0.7479, 0.5053, 0.9466], ["N", 0.34, 0.2109, 0.6717], ["Hf", 0.7875, 0.4371, 0.8813], ["Hf", 0.6646, 0.8385, 0.7301], ["N", 0.5134, 0.5231, 0.6668], ["Hf", 0.3292, 0.8263, 0.9427], ["Hf", 0.0769, 0.545, 0.7558], ["N", 0.516, 0.3227, 0.7615], ["O", 0.3172, 0.5768, 0.8661], ["O", 0.9884, 0.1876, 0.9043], ["O", 0.384, 0.5365, 0.7615], ["Be", 0.8522, 0.1984, 0.8962], ["O", 0.6711, 0.8146, 0.9628], ["Be", 0.8538, 0.8045, 0.6777], ["N", 0.9827, 0.298, 0.846], ["O", 0.1551, 0.3338, 0.9588], ["N", 0.2234, 0.7234, 0.8375], ["N", 0.1812, 0.3338, 0.6689], ["Be", 0.8274, 0.1109, 0.6971], ["Be", 0.5894, 0.0855, 0.7904], ["Hf", 0.7131, 0.3427, 0.7436], ["O", 0.3546, 0.4003, 0.7167], ["Hf", 0.4635, 0.3518, 0.9256], ["O", 0.8559, 0.6572, 0.9578], ["Be", 0.5085, 0.6725, 0.6736], ["O", 0.2515, 0.2821, 0.7809], ["Hf", 0.0925, 0.2767, 0.811], ["O", 0.9598, 0.5865, 0.9093], ["Be", 0.2575, 0.3798, 0.7536], ["O", 0.4859, 0.8329, 0.9125], ["O", 0.4784, 0.9916, 0.9611], ["Hf", 0.5928, 0.093, 0.8484], ["O", 0.4672, 0.2126, 0.8962], ["O", 0.6843, 0.4795, 0.9149], ["O", 0.1077, 0.3638, 0.7419], ["O", 0.2436, 0.0884, 0.8318], ["O", 0.9717, 0.1531, 0.7131], ["Hf", 0.4546, 0.5049, 0.8553], ["O", 0.4009, 0.9109, 0.73], ["O", 0.3782, 0.9835, 0.8618], ["O", 0.8567, 0.3721, 0.7114], ["O", 0.1296, 0.9931, 0.9102], ["Be", 0.6784, 0.5954, 0.8945], ["O", 0.5319, 0.8664, 0.8522], ["N", 0.11, 0.4587, 0.7969], ["O", 0.9571, 0.9962, 0.9579], ["Be", 0.4118, 0.5509, 0.7276], ["O", 0.0234, 0.4832, 0.9584], ["Hf", 0.1387, 0.361, 0.8789], ["O", 0.9694, 0.4723, 0.6631], ["Hf", 0.0179, 0.7737, 0.9232], ["O", 0.4873, 0.3707, 0.8208], ["Be", 0.3049, 0.8754, 0.7576], ["O", 0.3161, 0.2017, 0.9562], ["Be", 0.3559, 0.3895, 0.6769], ["Be", 0.1383, 0.9893, 0.7503], ["Be", 0.624, 0.9559, 0.6761], ["Be", 0.8042, 0.9138, 0.9452], ["O", 0.3704, 0.681, 0.6628], ["Be", 0.6496, 0.4324, 0.8321], ["Hf", 0.0501, 0.3709, 0.6939], ["O", 0.0224, 0.7602, 0.805], ["Hf", 0.9891, 0.634, 0.6898], ["Hf", 0.9003, 0.4037, 0.8209], ["N", 0.8693, 0.4582, 0.7742], ["O", 0.6983, 0.0875, 0.8856], ["Hf", 0.4094, 0.2452, 0.7165], ["O", 0.6422, 0.8315, 0.6637], ["N", 0.8555, 0.2043, 0.6684], ["N", 0.933, 0.5586, 0.8492], ["N", 0.3246, 0.6468, 0.9578], ["Be", 0.7201, 0.627, 0.7222], ["O", 0.8587, 0.3337, 0.9064], ["O", 0.8437, 0.7468, 0.8983], ["Hf", 0.5393, 0.5149, 0.7846], ["O", 0.0743, 0.8329, 0.8575], ["Hf", 0.2794, 0.0936, 0.8785], ["O", 0.1549, 0.8246, 0.9598], ["O", 0.4861, 0.6904, 0.7117], ["N", 0.6901, 0.0583, 0.8127], ["O", 0.838, 0.8377, 0.8045], ["Hf", 0.8869, 0.6933, 0.7726], ["Be", 0.7742, 0.0629, 0.7821], ["N", 0.2692, 0.2789, 0.8988], ["N", 0.1638, 0.7937, 0.6713], ["Hf", 0.3719, 0.196, 0.7929], ["Hf", 0.6608, 0.8517, 0.8206], ["O", 0.2224, 0.7971, 0.9048], ["O", 0.5524, 0.1751, 0.7113], ["O", 0.5229, 0.0087, 0.6645], ["O", 0.4922, 0.5049, 0.96], ["N", 0.9443, 0.1233, 0.7792], ["O", 0.6457, 0.3669, 0.9614], ["O", 0.7769, 0.8491, 0.8558], ["O", 0.2531, 0.3505, 0.8413], ["O", 0.4593, 0.0708, 0.8069], ["Hf", 0.3081, 0.7668, 0.6941], ["Be", 0.0033, 0.1987, 0.7471], ["Hf", 0.2918, 0.6307, 0.8071], ["Hf", 0.2217, 0.8947, 0.8188], ["N", 0.514, 0.5622, 0.9014], ["Be", 0.9896, 0.4672, 0.9224], ["O", 0.1381, 0.4817, 0.9122], ["O", 0.7523, 0.914, 0.9134], ["N", 0.4997, 0.638, 0.8167], ["Be", 0.9214, 0.9624, 0.7811], ["N", 0.6748, 0.0033, 0.7105], ["N", 0.8281, 0.6514, 0.6664], ["O", 0.2499, 0.9808, 0.7726]]}, "structure_after_r2scan": {"lattice_angstrom": [[9.567, 5.524, 0.0], [-9.567, 5.524, 0.0], [0.0, 0.0, 44.953]], "sites_fractional": [["Ga", 0.001, 0.4988, 0.6212], ["Ga", 0.1701, 0.8325, 0.6282], ["Ga", 0.9978, 0.9931, 0.6226], ["Ga", 0.1707, 0.3362, 0.6256], ["Ga", 0.3373, 0.6671, 0.622], ["Ga", 0.3403, 0.1775, 0.6288], ["Ga", 0.5076, 0.507, 0.6248], ["Ga", 0.6672, 0.8349, 0.6219], ["Ga", 0.5038, 0.0018, 0.6224], ["Ga", 0.669, 0.3313, 0.6217], ["Ga", 0.8362, 0.6656, 0.6236], ["Ga", 0.8415, 0.1726, 0.6266], ["N", 0.1695, 0.6681, 0.6102], ["N", 0.3346, 0.0047, 0.6127], ["N", 0.1676, 0.1651, 0.6117], ["N", 0.3365, 0.4998, 0.6094], ["N", 0.5011, 0.8358, 0.6081], ["N", 0.5031, 0.3362, 0.6102], ["N", 0.6726, 0.6717, 0.6087], ["N", 0.8361, 0.0033, 0.6103], ["N", 0.6723, 0.1659, 0.6089], ["N", 0.8344, 0.499, 0.6085], ["N", 0.0063, 0.8317, 0.6099], ["N", 0.0059, 0.3347, 0.6093], ["Ga", 0.1673, 0.6678, 0.5666], ["Ga", 0.3325, 0.001, 0.5679], ["Ga", 0.1676, 0.167, 0.5674], ["Ga", 0.3335, 0.4994, 0.5665], ["Ga", 0.5002, 0.8339, 0.5655], ["Ga", 0.4995, 0.3334, 0.5669], ["Ga", 0.6671, 0.6668, 0.5661], ["Ga", 0.8337, 0.0013, 0.5666], ["Ga", 0.668, 0.1664, 0.5661], ["Ga", 0.8331, 0.5001, 0.5657], ["Ga", 0.0012, 0.8327, 0.5667], ["Ga", 0.0008, 0.3327, 0.5664], ["N", 0.0, 0.5, 0.5521], ["N", 0.1667, 0.8333, 0.5521], ["N", 0.0, 0.0, 0.5521], ["N", 0.1667, 0.3333, 0.5521], ["N", 0.3333, 0.6667, 0.5521], ["N", 0.3333, 0.1667, 0.5521], ["N", 0.5, 0.5, 0.5521], ["N", 0.6667, 0.8333, 0.5521], ["N", 0.5, 0.0, 0.5521], ["N", 0.6667, 0.3333, 0.5521], ["N", 0.8333, 0.6667, 0.5521], ["N", 0.8333, 0.1667, 0.5521], ["Ga", 0.0, 0.5, 0.5086], ["Ga", 0.1667, 0.8333, 0.5086], ["Ga", 0.0, 0.0, 0.5086], ["Ga", 0.1667, 0.3333, 0.5086], ["Ga", 0.3333, 0.6667, 0.5086], ["Ga", 0.3333, 0.1667, 0.5086], ["Ga", 0.5, 0.5, 0.5086], ["Ga", 0.6667, 0.8333, 0.5086], ["Ga", 0.5, 0.0, 0.5086], ["Ga", 0.6667, 0.3333, 0.5086], ["Ga", 0.8333, 0.6667, 0.5086], ["Ga", 0.8333, 0.1667, 0.5086], ["N", 0.1667, 0.6667, 0.4944], ["N", 0.3333, 1.0, 0.4944], ["N", 0.1667, 0.1667, 0.4944], ["N", 0.3333, 0.5, 0.4944], ["N", 0.5, 0.8333, 0.4944], ["N", 0.5, 0.3333, 0.4944], ["N", 0.6667, 0.6667, 0.4944], ["N", 0.8333, 1.0, 0.4944], ["N", 0.6667, 0.1667, 0.4944], ["N", 0.8333, 0.5, 0.4944], ["N", 0.0, 0.8333, 0.4944], ["N", 1.0, 0.3333, 0.4944], ["Ga", 0.1667, 0.6667, 0.4508], ["Ga", 0.3333, 1.0, 0.4508], ["Ga", 0.1667, 0.1667, 0.4508], ["Ga", 0.3333, 0.5, 0.4508], ["Ga", 0.5, 0.8333, 0.4508], ["Ga", 0.5, 0.3333, 0.4508], ["Ga", 0.6667, 0.6667, 0.4508], ["Ga", 0.8333, 1.0, 0.4508], ["Ga", 0.6667, 0.1667, 0.4508], ["Ga", 0.8333, 0.5, 0.4508], ["Ga", 0.0, 0.8333, 0.4508], ["Ga", 1.0, 0.3333, 0.4508], ["N", 0.0, 0.5, 0.4366], ["N", 0.1667, 0.8333, 0.4366], ["N", 0.0, 0.0, 0.4366], ["N", 0.1667, 0.3333, 0.4366], ["N", 0.3333, 0.6667, 0.4366], ["N", 0.3333, 0.1667, 0.4366], ["N", 0.5, 0.5, 0.4366], ["N", 0.6667, 0.8333, 0.4366], ["N", 0.5, 0.0, 0.4366], ["N", 0.6667, 0.3333, 0.4366], ["N", 0.8333, 0.6667, 0.4366], ["N", 0.8333, 0.1667, 0.4366], ["Ga", 0.0, 0.5, 0.393], ["Ga", 0.1667, 0.8333, 0.393], ["Ga", 0.0, 0.0, 0.393], ["Ga", 0.1667, 0.3333, 0.393], ["Ga", 0.3333, 0.6667, 0.393], ["Ga", 0.3333, 0.1667, 0.393], ["Ga", 0.5, 0.5, 0.393], ["Ga", 0.6667, 0.8333, 0.393], ["Ga", 0.5, 0.0, 0.393], ["Ga", 0.6667, 0.3333, 0.393], ["Ga", 0.8333, 0.6667, 0.393], ["Ga", 0.8333, 0.1667, 0.393], ["N", 0.1667, 0.6667, 0.3788], ["N", 0.3333, 1.0, 0.3788], ["N", 0.1667, 0.1667, 0.3788], ["N", 0.3333, 0.5, 0.3788], ["N", 0.5, 0.8333, 0.3788], ["N", 0.5, 0.3333, 0.3788], ["N", 0.6667, 0.6667, 0.3788], ["N", 0.8333, 1.0, 0.3788], ["N", 0.6667, 0.1667, 0.3788], ["N", 0.8333, 0.5, 0.3788], ["N", 0.0, 0.8333, 0.3788], ["N", 1.0, 0.3333, 0.3788], ["H", 0.3333, 1.0, 0.3561], ["H", 0.1667, 0.1667, 0.3561], ["H", 0.3333, 0.5, 0.3561], ["H", 0.5, 0.8333, 0.3561], ["H", 0.6667, 0.6667, 0.3561], ["H", 0.6667, 0.1667, 0.3561], ["H", 0.8333, 0.5, 0.3561], ["H", 0.0, 0.8333, 0.3561], ["H", 1.0, 0.3333, 0.3561], ["Ga", 0.0001, 0.5005, 0.9978], ["Ga", 0.1627, 0.8334, 0.0012], ["Ga", 0.9921, 0.9984, 0.9988], ["Ga", 0.1663, 0.3328, 0.9994], ["Ga", 0.3305, 0.6615, 0.9999], ["Ga", 0.3306, 0.17, 0.9967], ["Ga", 0.4972, 0.4966, 0.0005], ["Ga", 0.662, 0.8281, 0.0029], ["Ga", 0.4964, 0.0001, 0.0011], ["Ga", 0.6618, 0.3365, 0.9996], ["Ga", 0.8348, 0.6654, 0.9988], ["Ga", 0.8319, 0.1689, 0.0077], ["N", 0.165, 0.6665, 0.0143], ["N", 0.3292, 0.0038, 0.0139], ["N", 0.1606, 0.1627, 0.0129], ["N", 0.3309, 0.497, 0.015], ["N", 0.497, 0.8318, 0.015], ["N", 0.4933, 0.3297, 0.0148], ["N", 0.6674, 0.6626, 0.0147], ["N", 0.8289, 0.9993, 0.015], ["N", 0.6642, 0.1692, 0.0141], ["N", 0.8348, 0.4993, 0.0138], ["N", 0.9958, 0.8352, 0.0137], ["N", 0.0003, 0.3342, 0.0147], ["Ga", 0.1665, 0.6664, 0.0574], ["Ga", 0.3321, 0.0014, 0.0573], ["Ga", 0.1667, 0.1662, 0.0567], ["Ga", 0.3334, 0.4999, 0.0578], ["Ga", 0.4987, 0.8325, 0.058], ["Ga", 0.4981, 0.3324, 0.0575], ["Ga", 0.667, 0.6648, 0.0578], ["Ga", 0.8335, 0.9987, 0.0588], ["Ga", 0.6645, 0.1674, 0.0584], ["Ga", 0.8343, 0.5003, 0.057], ["Ga", 0.9991, 0.8332, 0.0574], ["Ga", 0.0025, 0.3361, 0.0583], ["N", 0.0, 0.5, 0.072], ["N", 0.1667, 0.8333, 0.072], ["N", 0.0, 0.0, 0.072], ["N", 0.1667, 0.3333, 0.072], ["N", 0.3333, 0.6667, 0.072], ["N", 0.3333, 0.1667, 0.072], ["N", 0.5, 0.5, 0.072], ["N", 0.6667, 0.8333, 0.072], ["N", 0.5, 0.0, 0.072], ["N", 0.6667, 0.3333, 0.072], ["N", 0.8333, 0.6667, 0.072], ["N", 0.8333, 0.1667, 0.072], ["Ga", 0.0, 0.5, 0.1155], ["Ga", 0.1667, 0.8333, 0.1155], ["Ga", 0.0, 0.0, 0.1155], ["Ga", 0.1667, 0.3333, 0.1155], ["Ga", 0.3333, 0.6667, 0.1155], ["Ga", 0.3333, 0.1667, 0.1155], ["Ga", 0.5, 0.5, 0.1155], ["Ga", 0.6667, 0.8333, 0.1155], ["Ga", 0.5, 0.0, 0.1155], ["Ga", 0.6667, 0.3333, 0.1155], ["Ga", 0.8333, 0.6667, 0.1155], ["Ga", 0.8333, 0.1667, 0.1155], ["N", 0.1667, 0.6667, 0.1298], ["N", 0.3333, 1.0, 0.1298], ["N", 0.1667, 0.1667, 0.1298], ["N", 0.3333, 0.5, 0.1298], ["N", 0.5, 0.8333, 0.1298], ["N", 0.5, 0.3333, 0.1298], ["N", 0.6667, 0.6667, 0.1298], ["N", 0.8333, 1.0, 0.1298], ["N", 0.6667, 0.1667, 0.1298], ["N", 0.8333, 0.5, 0.1298], ["N", 0.0, 0.8333, 0.1298], ["N", 1.0, 0.3333, 0.1298], ["Ga", 0.1667, 0.6667, 0.1733], ["Ga", 0.3333, 1.0, 0.1733], ["Ga", 0.1667, 0.1667, 0.1733], ["Ga", 0.3333, 0.5, 0.1733], ["Ga", 0.5, 0.8333, 0.1733], ["Ga", 0.5, 0.3333, 0.1733], ["Ga", 0.6667, 0.6667, 0.1733], ["Ga", 0.8333, 1.0, 0.1733], ["Ga", 0.6667, 0.1667, 0.1733], ["Ga", 0.8333, 0.5, 0.1733], ["Ga", 0.0, 0.8333, 0.1733], ["Ga", 1.0, 0.3333, 0.1733], ["N", 0.0, 0.5, 0.1876], ["N", 0.1667, 0.8333, 0.1876], ["N", 0.0, 0.0, 0.1876], ["N", 0.1667, 0.3333, 0.1876], ["N", 0.3333, 0.6667, 0.1876], ["N", 0.3333, 0.1667, 0.1876], ["N", 0.5, 0.5, 0.1876], ["N", 0.6667, 0.8333, 0.1876], ["N", 0.5, 0.0, 0.1876], ["N", 0.6667, 0.3333, 0.1876], ["N", 0.8333, 0.6667, 0.1876], ["N", 0.8333, 0.1667, 0.1876], ["Ga", 0.0, 0.5, 0.2311], ["Ga", 0.1667, 0.8333, 0.2311], ["Ga", 0.0, 0.0, 0.2311], ["Ga", 0.1667, 0.3333, 0.2311], ["Ga", 0.3333, 0.6667, 0.2311], ["Ga", 0.3333, 0.1667, 0.2311], ["Ga", 0.5, 0.5, 0.2311], ["Ga", 0.6667, 0.8333, 0.2311], ["Ga", 0.5, 0.0, 0.2311], ["Ga", 0.6667, 0.3333, 0.2311], ["Ga", 0.8333, 0.6667, 0.2311], ["Ga", 0.8333, 0.1667, 0.2311], ["N", 0.1667, 0.6667, 0.2453], ["N", 0.3333, 1.0, 0.2453], ["N", 0.1667, 0.1667, 0.2453], ["N", 0.3333, 0.5, 0.2453], ["N", 0.5, 0.8333, 0.2453], ["N", 0.5, 0.3333, 0.2453], ["N", 0.6667, 0.6667, 0.2453], ["N", 0.8333, 1.0, 0.2453], ["N", 0.6667, 0.1667, 0.2453], ["N", 0.8333, 0.5, 0.2453], ["N", 0.0, 0.8333, 0.2453], ["N", 1.0, 0.3333, 0.2453], ["H", 0.3333, 1.0, 0.268], ["H", 0.1667, 0.1667, 0.268], ["H", 0.3333, 0.5, 0.268], ["H", 0.5, 0.8333, 0.268], ["H", 0.6667, 0.6667, 0.268], ["H", 0.6667, 0.1667, 0.268], ["H", 0.8333, 0.5, 0.268], ["H", 0.0, 0.8333, 0.268], ["H", 1.0, 0.3333, 0.268], ["Be", 0.8174, 0.8625, 0.8889], ["Hf", 0.131, 0.1299, 0.6866], ["O", 0.66, 0.1457, 0.7597], ["O", 0.9813, 0.6769, 0.7341], ["O", 0.6841, 0.4916, 0.7109], ["Hf", 0.129, 0.1693, 0.9313], ["Be", 0.6401, 0.9392, 0.8944], ["Be", 0.1703, 0.4862, 0.9472], ["O", 0.6859, 0.9023, 0.7723], ["Be", 0.0955, 0.7047, 0.8539], ["Be", 0.8192, 0.332, 0.6749], ["N", 0.6877, 0.5564, 0.8595], ["Hf", 0.3617, 0.7818, 0.8738], ["Be", 0.5754, 0.1647, 0.6776], ["N", 0.2534, 0.7363, 0.7736], ["O", 0.746, 0.5777, 0.8053], ["N", 0.7117, 0.3231, 0.8417], ["O", 0.9777, 0.9611, 0.6653], ["O", 0.6733, 0.3097, 0.6629], ["Hf", 0.5122, 0.6737, 0.9363], ["N", 0.1551, 0.593, 0.7097], ["O", 0.7941, 0.7894, 0.7087], ["Hf", 0.8767, 0.7319, 0.8408], ["Be", 0.5702, 0.0534, 0.7283], ["Be", 0.6681, 0.5366, 0.6774], ["O", 0.9915, 0.9129, 0.7584], ["O", 0.6967, 0.6585, 0.7543], ["N", 0.2148, 0.1091, 0.7245], ["Be", 0.7508, 0.5065, 0.9463], ["N", 0.3443, 0.2179, 0.6714], ["Hf", 0.8002, 0.4486, 0.8811], ["Hf", 0.6689, 0.8423, 0.7307], ["N", 0.518, 0.5299, 0.6666], ["Hf", 0.3364, 0.8309, 0.9421], ["Hf", 0.0838, 0.5522, 0.7551], ["N", 0.5246, 0.3336, 0.7612], ["O", 0.3243, 0.5831, 0.8671], ["O", 0.9928, 0.1931, 0.9044], ["O", 0.392, 0.5418, 0.7615], ["Be", 0.856, 0.2036, 0.8985], ["O", 0.6745, 0.8185, 0.9623], ["Be", 0.8574, 0.8116, 0.677], ["N", 0.9926, 0.3082, 0.845], ["O", 0.1594, 0.337, 0.9586], ["N", 0.2395, 0.7335, 0.8362], ["N", 0.1858, 0.3402, 0.6684], ["Be", 0.8323, 0.1159, 0.6973], ["Be", 0.5953, 0.0927, 0.7909], ["Hf", 0.7202, 0.3496, 0.7438], ["O", 0.36, 0.4061, 0.7164], ["Hf", 0.4697, 0.353, 0.9252], ["O", 0.858, 0.6577, 0.9578], ["Be", 0.5125, 0.6789, 0.6738], ["O", 0.2543, 0.2828, 0.7797], ["Hf", 0.099, 0.2837, 0.8104], ["O", 0.9703, 0.5937, 0.9093], ["Be", 0.264, 0.3844, 0.7532], ["O", 0.4877, 0.8329, 0.9133], ["O", 0.4805, 0.996, 0.9613], ["Hf", 0.6069, 0.1078, 0.8493], ["O", 0.4701, 0.21, 0.8969], ["O", 0.6908, 0.4822, 0.9145], ["O", 0.1157, 0.3703, 0.7413], ["O", 0.2562, 0.1, 0.8322], ["O", 0.9771, 0.1592, 0.713], ["Hf", 0.4631, 0.5144, 0.8551], ["O", 0.4078, 0.92, 0.7295], ["O", 0.3928, 0.9893, 0.8607], ["O", 0.8614, 0.3732, 0.7112], ["O", 0.1301, 0.9943, 0.9106], ["Be", 0.6855, 0.6003, 0.8945], ["O", 0.5642, 0.875, 0.8596], ["N", 0.1183, 0.4668, 0.7957], ["O", 0.9565, 0.9989, 0.9572], ["Be", 0.4164, 0.5566, 0.7275], ["O", 0.0278, 0.4861, 0.9585], ["Hf", 0.1464, 0.3683, 0.8784], ["O", 0.9706, 0.4762, 0.6629], ["Hf", 0.0226, 0.7776, 0.9238], ["O", 0.4986, 0.3844, 0.8206], ["Be", 0.3125, 0.8855, 0.7572], ["O", 0.3185, 0.2038, 0.956], ["Be", 0.3605, 0.3955, 0.6771], ["Be", 0.147, 0.9985, 0.7506], ["Be", 0.6297, 0.9606, 0.6762], ["Be", 0.8037, 0.9185, 0.9437], ["O", 0.3744, 0.6876, 0.6626], ["Be", 0.6619, 0.4464, 0.8319], ["Hf", 0.0557, 0.3765, 0.6941], ["O", 0.0351, 0.7725, 0.8047], ["Hf", 0.9923, 0.6398, 0.6895], ["Hf", 0.9137, 0.4181, 0.8206], ["N", 0.8781, 0.469, 0.7737], ["O", 0.7075, 0.0991, 0.8862], ["Hf", 0.4142, 0.25, 0.7165], ["O", 0.6463, 0.8365, 0.6633], ["N", 0.8586, 0.2065, 0.668], ["N", 0.9474, 0.5721, 0.8491], ["N", 0.3276, 0.6493, 0.9575], ["Be", 0.7341, 0.6387, 0.7223], ["O", 0.8649, 0.3413, 0.9071], ["O", 0.8512, 0.7504, 0.899], ["Hf", 0.5527, 0.5278, 0.7845], ["O", 0.0931, 0.8473, 0.857], ["Hf", 0.2821, 0.0916, 0.8787], ["O", 0.1596, 0.8261, 0.9599], ["O", 0.4898, 0.6961, 0.7115], ["N", 0.689, 0.0571, 0.8133], ["O", 0.8463, 0.8455, 0.8039], ["Hf", 0.8981, 0.7039, 0.7728], ["Be", 0.7748, 0.0686, 0.7816], ["N", 0.272, 0.2765, 0.8977], ["N", 0.1677, 0.7982, 0.6706], ["Hf", 0.3821, 0.2081, 0.7939], ["Hf", 0.6767, 0.8623, 0.822], ["O", 0.2315, 0.8055, 0.9039], ["O", 0.5587, 0.1811, 0.7116], ["O", 0.5271, 0.0122, 0.6646], ["O", 0.496, 0.5085, 0.9597], ["N", 0.9462, 0.1307, 0.7788], ["O", 0.6471, 0.3679, 0.9609], ["O", 0.8064, 0.8681, 0.8556], ["O", 0.2618, 0.3621, 0.8401], ["O", 0.4673, 0.0825, 0.8064], ["Hf", 0.3133, 0.7735, 0.6941], ["Be", 0.0086, 0.2057, 0.7469], ["Hf", 0.3015, 0.6381, 0.8053], ["Hf", 0.2355, 0.9058, 0.8183], ["N", 0.5201, 0.5636, 0.9012], ["Be", 0.9962, 0.4728, 0.9226], ["O", 0.1433, 0.485, 0.9123], ["O", 0.7517, 0.9128, 0.9116], ["N", 0.5119, 0.6523, 0.8169], ["Be", 0.9263, 0.971, 0.7804], ["N", 0.6801, 0.007, 0.7105], ["N", 0.8325, 0.6589, 0.6656], ["O", 0.2591, 0.9899, 0.7722]]}, "definitions": "The barrier for holes is the channel's valence edge less the insulator's, and that for electrons is the insulator's conduction edge less the channel's. By our own rule, the glass's valence edge passes over one filled level for every 20 anions, which in oxides usually puts it 0.2 to 0.7 eV under the highest, and with nitrogen can put it further. Its conduction edge passes over up to as many empty levels that are spread over fewer than ten atoms.", "run_times": ["r²SCAN and HSE06 on the channel's crystal (4 atoms): 11 s on 16 vCPUs (Intel Xeon).", "melt, quench and vibrations of the glass with PET-MAD, 6 runs (120 atoms): 2,384 to 2,789 s each on 4 vCPUs (AMD EPYC).", "r²SCAN relaxation of the glass in the DFT code, 6 runs (120 atoms): 161 to 2,088 s each on 16 vCPUs (AMD EPYC, Intel Xeon).", "levels of the glass in the DFT code, once with HSE06 and twice with dielectric-dependent PBE0, 6 runs (120 atoms): 482 to 999 s each on 16 vCPUs (AMD EPYC, Intel Xeon).", "melt and quench of the insulator on the channel with PET-MAD, 10 runs (305 atoms): 638 to 2,749 s each on 16 vCPUs (AMD EPYC, Intel Xeon).", "r²SCAN relaxation of the stack in the DFT code, 10 runs (395 atoms): 361 to 945 s each on 16 vCPUs (AMD EPYC, Intel Xeon)."]}